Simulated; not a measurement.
{"formula": "Mn2Ni3Ir3", "space_group": "Pmmm", "property": "optical response and colour of a metal", "method": {"name": "r²SCAN", "program": "dft", "known_error": "In our tests on 21 metals, its reflectance near 633 nm missed the measured one by 4 percentage points in the median, but by 19 to 28 in copper, TiN and AuAl₂, and in an earlier test by 38 in VN."}, "notes": ["The spectrum is that of independent particles, without local fields or spin–orbit coupling. The free electrons' damping isn't calculated, but taken as 0.1 eV. The transitions between bands are smeared by 0.1 eV, and their lifetimes, which would smooth peaks and dips, are left out.", "A reflectance is a flat surface's at normal incidence, and the colour is that of its mirror reflection in daylight. They and ε are means over polarisations. The film is free-standing and has that mean ε, and the sunlight is AM1.5G. The sphere is far smaller than the wavelength, and a value for a range is a mean over photon energy.", "These are the figures of the magnetic order that is given, and can change much with that order. The plasma energy and colour can be far off if the moments are false.", "The lowest plasmon is taken as the first energy at which ε₁ rises through zero with an ε₂ under 2, or under 5 if that zero is sharp. The strongest peak of energy loss can lie far higher. Over 8 eV ε₁ often grazes zero, so the plasmon can be many eV wide, and another zero could have counted. Its energy hasn't been tested against measurement.", "The remaining notes are on the crystal's structure and ground state.", "r²SCAN can give a metal moments that are too large, or that the real one lacks, and can choose the wrong order."], "caution": "The crystal's structure or ground state is in some doubt; see the notes after the results.", "values": {"unscreened_plasma_energy_of_free_electrons_eV": 4.47, "least_unscreened_plasma_energy_over_polarisations_eV": 3.17, "polarisation_of_plasmon_and_onset": "along a", "lowest_plasmon_eV": 23.74, "interband_onset_eV": null, "reflectance_percent": {"450 nm": 66, "550 nm": 64, "633 nm": 65, "650 nm": 66}, "permittivity_at_633_nm": {"ε1": -6.0, "ε2": 34}, "interband_ε2": {"0.5 eV": 140, "0.75 eV": 78, "1 eV": 58, "1.25 eV": 44, "1.5 eV": 37, "2 eV": 33, "3 eV": 22, "5 eV": 5.9}, "plasmonic_quality_−ε1/ε2_at_633_nm": 0.18, "colour_CIELAB": {"L*": 84, "a*": 1, "b*": -1, "C*": 2}, "sunlight_absorbed_by_an_opaque_piece_percent": 31, "daylight_through_a_10_nm_film_percent": 12, "width_of_hyperbolic_range_eV": 0.0, "absorption_of_a_small_sphere_in_water_um2_per_um3": {"400 to 700 nm": 8.9, "700 to 1350 nm": 3.3}, "mean_interband_ε2_from_800_to_2500_nm": 65}, "structure": {"cell": {"a": 3.734, "b": 3.74, "c": 7.195}, "sites": [["Mn", "2q", 0, 0, 0.2459], ["Ni", "1b", 0.5, 0, 0], ["Ni", "2t", 0.5, 0.5, 0.2455], ["Ir", "1d", 0.5, 0, 0.5], ["Ir", "1e", 0, 0.5, 0], ["Ir", "1g", 0, 0.5, 0.5]], "relaxed_in": "r²SCAN", "starting_structure": "a calculated one from the Alexandria database"}, "ground_state": {"method": "r²SCAN", "program": "dft", "energy_above_hull_meV_per_atom": 65, "magnetic_order": "ferromagnetic", "kind_of_order_is_decided_in_this_method": false}, "notes_on_the_results": {"notes": ["The free electrons' plasma energy is 4.47 eV (5.1 along a, 4.9 along b and 3.2 along c). The plasmon is given for light polarised along a, where the crystal conducts best. That polarisation's ε₁ first rises through zero at 10.58 eV, but with an ε₂ of 2.6 that is too damped to count as a plasmon. With such a loss a zero counts only if its width is under a fifth of its energy, and this one's width is 7.33 eV. The lowest zero that is sharp, or has little loss, is the plasmon at 23.74 eV.", "For light polarised along a, the ε₂ of the transitions between bands is already over 1 at 0.3 eV, the lowest energy that is looked at, so no onset is given. A clear window, in which it stays under 1 just above the plasmon, is looked for only where the plasmon lies under 5 eV.", "The absorption of a small sphere of it in water has no strong, clear peak between 0.5 and 5 eV, but rises to 83 μm² per μm³ by 5 eV. The sphere's plasmon needs ε₁ near −3.5 and a small ε₂.", "From 1.49 eV to 1.83 eV, ε₁ is negative for one polarisation and positive for another. But to count as hyperbolic it has to be larger in size than ε₂ in both, and no such range is 0.05 eV wide. Within that stretch it comes nearest at 1.60 eV, where ε is −9.0 + 36i along a, −5.9 + 37i along b and 2.8 + 39i along c.", "The remaining notes are on the crystal's structure and ground state.", "The magnetic order is undecided, since the lowest states are too close to rank with confidence."]}, "run_times": {"this_property": ["r²SCAN single point with independent-particle optics (8 atoms, 896 k-points, 224-point k-mesh for the optics, 147 bands, k·p interpolation between the k-points, spin-polarised): 86 s on 16 vCPUs (AMD EPYC)."]}}